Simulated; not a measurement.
{"formula": "C14H18Br2N2O2", "space_group": "P2_1/c", "property": "relaxed structure and formation energy", "method": {"name": "r²SCAN+rVV10", "program": "dft", "known_error": "On molecular and organic crystals with hydrogen in our tests, none with a Hubbard U, it put 14 formation energies 0.1 eV per atom below their measured enthalpies, and made volumes 5% too small, on average. Its competing phases and elements may have used any of our builds. Put on one zero, their energies agreed within 0.13 meV per atom in nine of ten, but about one magnetic run in fifty ended in another state."}, "notes": ["The hull is built from a list of measured and predicted phases of these elements, in the same method. Most of those were relaxed by a learned potential and then loosely by DFT, which in a few left the potential's cell as it was.", "The formation energy leaves out zero-point energy, which matters with so much hydrogen, and in our tests those of compounds rich in N–H bonds lay 0.06 to 0.19 eV per atom below their measured enthalpies.", "The cohesive energy is relative to free atoms, and not to free molecules.", "An organic compound can lie far above the hull and still keep, since its bonds change only over high barriers.", "The groups are judged by their atoms' distances, and leave out bonds to metals.", "A label such as C1 counts that element's sites, in the structure's order.", "The formation energy is relative to graphite, H₂ molecules, O₂ molecules, N₂ molecules and solid Br₂.", "Our list of phases has no other structure of this formula, so none was compared.", "In a crystal of molecules, the gap in r²SCAN+rVV10 was typically 35 to 45% narrower than by G₀W₀ in our tests."], "values": {"formation_energy_eV_per_atom": -0.21, "energy_above_hull_meV_per_atom": 199, "cohesive_energy_eV_per_atom": 4.64, "band_gap_eV": 2.94, "gap_is_direct": true, "least_direct_gap_eV": 2.94, "density_g_per_cm3": 1.76, "volume_Å3_per_atom": 10.09, "magnetic_order": "none", "covalent_groups_of_non_metals_per_formula_unit": {"C14H18Br2N2O2": 1}, "dimensions_of_bonding": 0, "is_polar": false, "nearest_neighbours_Å": {"H–N": 1.02, "C–H": 1.08, "C–O": 1.23, "C–C": 1.39, "C–Br": 2.03}, "neighbours": {"C1 and C2": "1 H at 1.08 Å and 2 C at 1.39 to 1.40 Å (C–C–C 120 to 121°)", "C3": "2 C at 1.40 Å and 1 N at 1.41 Å", "C4": "1 O at 1.23 Å, 1 N at 1.35 Å (O–C–N 124°) and 1 C at 1.53 Å", "C5 and C7": "3 H at 1.09 Å and 1 C at 1.50 to 1.51 Å", "C6": "3 C (1 at 1.50, 1 at 1.51 and 1 at 1.53 Å) and 1 Br at 2.03 Å", "H1, H2, H4, H5, H6, H7, H8 and H9": "1 C at 1.08 to 1.09 Å", "H3": "1 N at 1.02 Å, facing 1 O at 1.99 Å (N–H···O 166°)", "O": "1 C at 1.23 Å", "N": "1 H at 1.02 Å and 2 C at 1.35 and 1.41 Å (C–N–C 126°)", "Br": "1 C at 2.03 Å"}, "lowest_mixture_of_other_formulas": [{"formula": "C", "share_of_atoms": 0.329}, {"formula": "NH4Br", "space_group": "P-43m", "share_of_atoms": 0.316, "formation_energy_eV_per_atom": -0.6, "structure_is_from": "the Materials Project"}, {"formula": "CH4", "space_group": "I-43m", "share_of_atoms": 0.197, "formation_energy_eV_per_atom": -0.258, "structure_is_from": "the Materials Project"}, {"formula": "H2O", "space_group": "R-3", "share_of_atoms": 0.158, "formation_energy_eV_per_atom": -1.067, "structure_is_from": "the Materials Project"}], "energy_above_that_mixture_meV_per_atom": 199}, "structure": {"cell": {"a": 13.785, "b": 6.329, "c": 9.128, "beta": 105.69}, "sites": [["C", "4e", 0.0189, 0.1974, 0.0708], ["C", "4e", 0.0593, 0.5724, 0.41], ["C", "4e", 0.0793, 0.1248, 0.9807], ["C", "4e", 0.2201, 0.1244, 0.5578], ["C", "4e", 0.2973, 0.5302, 0.8552], ["C", "4e", 0.3149, 0.0485, 0.5165], ["C", "4e", 0.3718, 0.61, 0.1303], ["H", "4e", 0.0321, 0.1492, 0.6243], ["H", "4e", 0.1059, 0.6282, 0.3395], ["H", "4e", 0.1861, 0.1902, 0.8682], ["H", "4e", 0.2539, 0.6772, 0.8424], ["H", "4e", 0.2573, 0.0821, 0.2699], ["H", "4e", 0.3264, 0.7537, 0.1175], ["H", "4e", 0.3696, 0.5655, 0.834], ["H", "4e", 0.3849, 0.5532, 0.2465], ["H", "4e", 0.4432, 0.649, 0.1074], ["O", "4e", 0.2021, 0.0647, 0.6759], ["N", "4e", 0.1609, 0.2404, 0.9574], ["Br", "4e", 0.4025, 0.1894, 0.039]], "relaxed_in": "r²SCAN+rVV10", "before_relaxation": {"source": "a measured one from the Crystallography Open Database", "space_group": "P2_1/c", "cell": {"a": 13.834, "b": 6.475, "c": 9.464, "beta": 103.81}, "sites": [["C", "4e", 0.0188, 0.1866, 0.0735], ["C", "4e", 0.0607, 0.5646, 0.4144], ["C", "4e", 0.0804, 0.1226, 0.9872], ["C", "4e", 0.2212, 0.1389, 0.5664], ["C", "4e", 0.2975, 0.5332, 0.8732], ["C", "4e", 0.3137, 0.0549, 0.5272], ["C", "4e", 0.3682, 0.598, 0.1398], ["H", "4e", 0.0308, 0.1887, 0.6234], ["H", "4e", 0.1021, 0.6089, 0.3561], ["H", "4e", 0.1809, 0.2221, 0.8882], ["H", "4e", 0.2529, 0.6488, 0.8627], ["H", "4e", 0.2693, 0.0714, 0.3036], ["H", "4e", 0.325, 0.7116, 0.1465], ["H", "4e", 0.3601, 0.5774, 0.8567], ["H", "4e", 0.3881, 0.5308, 0.2327], ["H", "4e", 0.4261, 0.6482, 0.1116], ["O", "4e", 0.2011, 0.0876, 0.6804], ["N", "4e", 0.1647, 0.236, 0.9699], ["Br", "4e", 0.4034, 0.1999, 0.0418]]}}, "measured": ["Measured at 298 K: a = 13.834 Å, b = 6.475 Å, c = 9.464 Å and β = 103.81° (Haridharan et al., Acta Crystallographica E, 2012; COD 2233762). The relaxed volume is 6.9% smaller. In the measured cell, the relaxed fractional coordinates put every atom but H within 0.18 Å of its measured place, and every H within 0.40 Å. A measured place of H is often rough, above all where it was found with X-rays, which hardly see H and put it too near the atom that it is bonded to. One C atom's nearest N in the measured crystal lies at 1.33 Å, and in the relaxed one those two lie 1.35 Å apart. Either the calculation or the measurement may be at fault, since published coordinates are often much less sure than the cell."], "notes_on_the_results": {"notes": ["DFT reaches this structure both by itself and after a learned potential has taken the relaxation's first steps. No distortion of lower symmetry was looked for, except any that an order of spins or orbitals brings, so the crystal may be unstable against one.", "Its volume ends 7% smaller than in the measured structure from which it began. The calculation leaves out thermal and zero-point expansion.", "The strongest bonds, judged by their lengths, form separate C₁₄H₁₈O₂N₂Br₂ groups, and the shortest contact between those is H–O at 1.99 Å. Between atoms other than H it is O–N at 2.99 Å.", "No moments survive from a start with parallel spins.", "The band gap is direct, at the zone-boundary point k = (0.5, 0, 0). The valence bands are as high at Γ, to within 0.01 eV. Here k is in the reciprocal axes of the conventional cell."]}, "run_times": {"relaxation_and_ground_state": ["The learned potential PET-MAD, first guess at the structure, which DFT may not use (76 atoms): 33 s on 4 vCPUs (Intel Xeon).", "r²SCAN+rVV10 single point, 2 runs (76 atoms, 12 k-points, spin-polarised): 10 to 16 s each on 16 vCPUs (AMD EPYC).", "r²SCAN+rVV10 relaxation, 5 runs (76 atoms): from 9 s (12 k-points, 2 steps) to 43 s (12 k-points, 17 steps) on 16 vCPUs, summing to 2.1 min.", "r²SCAN+rVV10 single point with band energies, 3 runs (76 atoms, 12 k-points): from 11 s (bands at 20 k-points) to 20 s (bands at 42 k-points) on 16 vCPUs (AMD EPYC), summing to 43 s.", "Together these used 54 vCPU-minutes."]}}